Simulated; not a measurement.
{"property": "XPS core-level shifts at a defect", "host": "silicon", "formula": "Si", "space_group": "Fd-3m", "defect": "In on a site of Si", "symbol": "In_Si(-1)", "charge": -1, "series": ["Core-level shifts of the host's atoms around a guest on a site of Si in silicon"], "method": "Every value is calculated by DFT, and not measured, in the plane-wave PAW program VASP 6.6.1. The cell has 216 sites, on a lattice from r²SCAN in our DFT code, with one mean-value k-point, a cutoff of 320 eV and the PAW files In_d and Si_GW. The start is the lowest state of this charge in an earlier search of many sites, shapes and spins, in r²SCAN and HSE06. Its relaxation is in the meta-GGA r²SCAN, as a closed shell. That state's bonds, charges and core levels are used to choose at most three atoms, within 5.5 Å of the defect. On that structure, r²SCAN, the screened hybrid HSE06 and the GGA PBEsol give each one's binding energy as the difference of two total energies (ΔSCF), without and with a whole core hole. Its electron leaves the cell, the valence electrons relax, and the atoms and the other core electrons are held. The hole has no spin, and there is no spin–orbit coupling. Such an energy holds a constant of the PAW file, so only its shift is given, from a reference in the same supercell. Our own code aligns each cell with the perfect one by its far atoms' core levels, and takes out the potential of a charged defect's images, as Kumagai and Oba's point charges (Phys. Rev. B 89, 195205) in the crystal's calculated static permittivity. The warm-ups start from neutral atoms' density, which in a charged cell draws a harmless warning from VASP's mixer (BRMIX).", "definitions": "A positive shift is to a higher binding energy. It's that between two peaks of one sample, with one Fermi level, in the limit of few defects. A defect that moves the Fermi level also moves all the peaks together, which isn't counted. A charged defect's own potential is counted, with no screening by free carriers or by a nearby defect of the other sign. The initial-state part is from the Kohn–Sham core level in the ground state, and the screening part is the rest, which is negative where the electrons screen the hole better than at the reference. The final state is the one that an SCF with a closed shell reached, and there are no satellites, widths or intensities. Few atoms lie beside a dilute defect, so a shift doesn't show that its peak could be seen. A small v is a vacancy.", "lab_check": "This method missed its lab check, whose mark was a mean miss of 25%. On 36 shifts of a host's atom with one or two known bonds changed, r²SCAN's mean miss was 0.63 eV, or 56% of the measured shifts' mean size (59% in HSE06 and 52% in PBEsol). Of the 34 that were measured at 0.3 eV or more, it gave 33 the right sign and 1 almost no shift, but it gave the smaller shift of Si–H in silicon the wrong sign. All are lines of O, C, Si, Ge or As, so no metal's line was checked, and none was measured at a lone defect in a bulk crystal. They are of the same bond at a surface, at an interface or in a film, where its strain, screening and charge differ. Our shift was too large in 13 of the 14 where our defect was charged (mostly O–H), and too small in 15 of the 22 where it was neutral. On 6 shifts between two forms of a guest, mostly in heavily doped or implanted samples, r²SCAN's mean miss was 2.55 eV (89%), with every sign right. Most of that miss is from two shifts in SiO₂ between forms of opposite charge, which it made about 2.5 times too large.", "known_error": "In our tests in r²SCAN, a cell about twice as large moved 35 shifts at 16 charged defects by a mean 0.02 eV (1.5% of their mean size) and at most 0.08, and 12 shifts at 6 neutral ones by a mean 0.04 eV (6%) and at most 0.15, at a deep defect in silicon. A cutoff of 600 eV with harder PAW files for the light elements moved 20 shifts by a mean 0.01 eV (0.7%). Like atoms' core levels in the perfect cells differ by up to 0.04 eV, and mostly by under 0.01, so a shift of under 0.1 eV means little. Searching 61 defects again, with three times the random moves, found a lower state at 7 of their 183 stable charges (4%).", "notes": ["In's own line isn't given, as this defect is the reference for In's other forms in this crystal.", "With one k-point, atoms that should be alike beside a deep defect in silicon can differ in their places and shifts, and the most shifted of them is the one given. ", "In our tests on a few gas molecules, the frozen core of this PAW file for Si made Si 2p shifts about 10% larger than all-electron ΔSCF's in PySCF with bonds to F or Cl, and about 20% with bonds to O."], "lines": [{"line": "Si 2p", "atom": "Si3", "which": "the Si whose bonds the defect changes most, or one of several such, which is on or near a site of its own, 2.5 Å from the nearest part of the defect", "neighbours_in_r²SCAN": "3 Si at 2.33 Å and 1 In at 2.52 Å", "against": "the line of Si in the perfect crystal", "shift_eV": {"r²SCAN": -0.83, "HSE06": -0.85, "PBEsol": -0.75}, "agreement_between_methods": "The three methods agree on the sign. They span 0.10 eV, or 12% of their mean size.", "parts_in_r²SCAN_eV": {"initial_state": -0.78, "screening": -0.05}, "alignment_and_images_included_in_r²SCAN_eV": -0.19, "reference_sites_in_r²SCAN": [{"neighbours": "4 Si at 2.36 Å"}]}], "structure_in_r²SCAN": {"shape": "One In lies on a 4-fold site of Si, with 4 Si at 2.52 Å.", "largest_force_eV_per_Å": 0.01, "triplet_above_the_closed_shell_at_this_structure_and_k_point_eV": 1.0, "nearest_and_most_shifted_atoms": {"columns": "atom, x, y and z (Å from the defect's middle), and initial-state shift (eV; Si 2p) from its own site in the perfect crystal, or for one of the defect's own atoms from its reference", "rows": ["In1 0.000 0.000 0.000 –", "Si2 -1.454 1.452 -1.451 -0.78", "Si3 1.452 -1.454 -1.451 -0.78", "Si4 1.452 1.452 1.454 -0.78", "Si5 -1.454 -1.454 1.454 -0.76", "Si6 2.749 2.749 0.018 -0.33", "Si7 2.749 -0.018 -2.750 -0.33", "Si8 -0.018 2.749 -2.750 -0.33", "Si9 -0.017 -2.750 2.750 -0.32", "Si10 -2.750 -2.750 0.017 -0.32", "Si11 -2.750 -0.017 2.750 -0.32", "Si12 -2.751 2.751 -0.018 -0.33", "Si13 2.752 -2.752 -0.018 -0.33", "Si14 2.752 0.018 2.752 -0.33", "Si15 0.018 2.752 2.752 -0.33", "Si16 -2.751 0.018 -2.752 -0.33"]}, "primitive_cell_Å": ["0.0000 2.7221 -2.7221", "-2.7221 -2.7221 0.0000", "0.0000 2.7221 2.7221"], "supercell_matrix": [[-3, -6, -3], [-3, 0, 3], [-3, 0, -3]], "nearest_image_Å": 16.3}, "run_times": ["r²SCAN relaxation in VASP, with core levels and a triplet's single point (216 atoms): 1,654 s on 16 vCPUs (Intel Xeon).", "r²SCAN relaxation of the perfect cell in VASP, with core levels and Bader charges (216 atoms): 466 s on 16 vCPUs (AMD EPYC).", "r²SCAN single point in VASP, and its Bader charges in critic2 (216 atoms): 447 s on 16 vCPUs (Intel Xeon).", "r²SCAN single points without a core hole and with each, in VASP, from a semilocal warm-up, 2 runs (216 atoms): 488 to 1,235 s each on 16 vCPUs (AMD EPYC, Intel Xeon).", "HSE06 single point without a core hole, in VASP, from a semilocal warm-up, 2 runs (216 atoms): 1,251 to 1,316 s each on 16 vCPUs (AMD EPYC).", "HSE06 single point with a core hole, in VASP, from a semilocal warm-up, 2 runs (216 atoms): 870 to 1,287 s each on 16 vCPUs (AMD EPYC).", "PBEsol single points without a core hole and with each, in VASP, from a semilocal warm-up, 2 runs (216 atoms): 297 to 421 s each on 16 vCPUs (AMD EPYC).", "PBEsol single point without a core hole, in VASP, from a semilocal warm-up (216 atoms): 156 s on 16 vCPUs (AMD EPYC)."]}